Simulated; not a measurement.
{"material": "amorphous Zn₅₃Si₂₀Sn₁₉Ga₈ oxide", "family": "amorphous oxide semiconductors", "design": {"base": "Zn", "second": "Sn", "second_percent": 19, "third": "Si", "third_percent": 20, "fourth": "Ga", "fourth_percent": 8}, "nominal_atomic_percent": {"Ga": 3.29, "O": 58.85, "Si": 8.23, "Sn": 7.82, "Zn": 21.81}, "method": "One cell of this glass, which learned potentials quenched from the melt and DFT then relaxed. One cell's values scatter about the glass's. Springs kept the hot anions from pairing. So fast a quench leaves more disorder than a real glass has, and the composition may really crystallise or unmix. VASP then calculated the cells in r²SCAN+rVV10 at one k-point, without spin. A cell counts as relaxed if no force is over 0.15 eV/Å. A learned potential proposes how the ions follow a strain or a field, and directions in which it slides are pinned. That can leave one cell's modulus a fifth too high. The moduli are Voigt's averages, an upper bound. Neighbours are counted within 1.32 times the cation's usual distance to its three nearest anions, and their means are over the cations. The mean bond length averages each kind of bond's median. The formation energy is from the elements' crystals and molecules, whose runs had their own cutoff and k-meshes, with no correction. The electrons' responses are plain r²SCAN's. The spectrum is of independent electrons on a finer mesh, with the empty bands raised by HSE06's shift. Tauc's line is fitted where α is 30,000 to 200,000 per cm, and no gap is given where it ends well below the cells' lowest transitions. The index is at 633 nm, from ε∞ in a finite field, with that spectrum's dispersion.", "check_against_measurements": {"summary": "Against measurements on dense films and bulk glasses of oxides and oxynitrides, this method's mean error, and its root-mean-square error in a change, were: density 1% low and 5% (45 cases); Young's modulus 18% low and 21% (29 cases); index 1% high and 3% (34 cases); dielectric constant κ 3% low and 37% (76 cases); Tauc gap 13% low and 23% (31 cases, and 1 with no value). Over amorphous materials of all sorts, they were 1% high and 2% for 50 bond lengths, and 1% high and 13% for 53 coordination numbers. No formation energy or thermal conductivity was compared.", "properties": {"density": {"bar": "met", "least_change_taken_as_resolved": "12%"}, "Young's modulus": {"bar": "missed, with an error in a change of 21% (23% among films), against a bar of 11% and 64% for predicting no change", "least_change_taken_as_resolved": "26%"}, "refractive index": {"bar": "missed, with an error in a change of 4.1% among films, against a bar of 3.5% and 19% for predicting no change", "least_change_taken_as_resolved": "7%"}, "dielectric constant κ": {"bar": "missed, with an error in a change of 37% (45% among films), against a bar of 15% and 90% for predicting no change", "least_change_taken_as_resolved": "57%"}, "mean bond length": {"bar": "missed, with an error in a change of 2.7% among films, against a bar of 2% and 22% for predicting no change", "least_change_taken_as_resolved": "4%"}, "mean coordination number": {"bar": "missed, with an error in a change of 13% (15% among films), against a bar of 10% and 69% for predicting no change", "least_change_taken_as_resolved": "17%"}}}, "atoms_in_the_cell": {"Ga": 4, "O": 58, "Si": 8, "Sn": 7, "Zn": 22}, "density_g_per_cm3": 4.982, "youngs_modulus_gpa": 95.615, "mean_coordination": 4.39, "mean_bond_length_angstrom": 1.916, "formation_energy_ev_per_atom": -1.974, "bulk_modulus_gpa": 82.967, "shear_modulus_gpa": 36.552, "failures": [], "structure_from_the_learned_potential": {"cubic_cell_side_angstrom": 10.759, "positions_angstrom": {"Ga": [[0.589, 8.695, 5.09], [8.697, 0.564, 0.893], [2.752, 3.515, 5.604], [9.939, 2.599, 3.415]], "O": [[8.573, 6.914, 9.456], [3.679, 10.368, 4.756], [5.822, 4.569, 5.671], [1.723, 9.574, 9.507], [0.451, 0.299, 7.699], [3.921, 3.176, 4.171], [3.304, 4.407, 1.877], [7.324, 10.541, 10.575], [9.071, 9.32, 8.701], [8.48, 3.714, 2.888], [9.545, 0.869, 2.593], [9.488, 9.308, 0.9], [0.365, 7.388, 10.25], [4.324, 7.891, 9.318], [7.034, 6.775, 3.301], [6.117, 9.084, 7.902], [10.056, 8.202, 3.735], [1.096, 4.028, 10.261], [9.263, 6.317, 1.469], [3.984, 7.871, 6.675], [3.194, 7.227, 0.82], [2.127, 7.867, 4.662], [4.737, 1.443, 6.519], [4.538, 10.257, 0.107], [8.488, 3.729, 9.925], [0.395, 10.48, 4.531], [5.874, 3.869, 8.195], [5.062, 8.628, 2.668], [2.254, 1.693, 5.624], [8.158, 1.756, 7.793], [9.752, 2.222, 5.165], [4.137, 6.472, 4.034], [5.461, 1.605, 9.562], [2.172, 6.268, 8.35], [6.953, 1.996, 4.229], [6.581, 7.71, 0.495], [0.231, 3.009, 7.758], [7.571, 9.471, 2.842], [1.089, 6.114, 2.395], [4.271, 1.891, 1.739], [9.969, 0.958, 10.358], [2.36, 1.358, 9.337], [1.285, 9.144, 1.803], [8.014, 4.834, 6.976], [1.737, 5.008, 5.627], [7.281, 1.804, 1.53], [10.344, 5.675, 7.579], [2.995, 10.502, 7.329], [5.977, 6.481, 7.595], [0.649, 3.509, 2.981], [5.839, 3.822, 2.639], [6.128, 8.562, 4.937], [8.413, 10.332, 5.629], [0.653, 8.172, 6.858], [1.434, 1.046, 1.221], [9.613, 5.495, 4.896], [8.739, 7.4, 6.615], [3.074, 3.657, 7.448]], "Si": [[5.058, 7.796, 7.894], [6.551, 8.336, 3.349], [1.859, 0.035, 8.462], [4.21, 3.284, 2.545], [9.179, 5.867, 6.405], [7.145, 2.797, 2.82], [3.433, 0.589, 6.007], [6.356, 4.972, 7.159]], "Sn": [[1.404, 4.49, 8.288], [9.194, 10.046, 3.842], [4.749, 8.342, 0.59], [10.196, 7.643, 8.389], [0.001, 7.649, 1.599], [4.068, 8.394, 4.692], [8.065, 8.635, 10.367]], "Zn": [[5.522, 2.672, 5.307], [0.569, 10.144, 0.222], [8.691, 5.788, 3.196], [0.703, 2.172, 10.349], [0.392, 1.595, 6.271], [5.738, 0.963, 0.744], [0.651, 5.184, 4.078], [4.32, 2.517, 8.291], [3.039, 6.348, 2.505], [5.72, 10.558, 9.042], [1.376, 4.365, 1.365], [2.3, 7.552, 9.824], [3.125, 0.838, 0.393], [8.105, 1.488, 5.876], [5.747, 5.53, 4.012], [7.471, 8.861, 6.458], [8.76, 5.404, 10.642], [7.022, 2.706, 9.297], [2.217, 6.832, 6.486], [9.408, 0.446, 8.501], [1.264, 0.056, 2.833], [9.205, 3.467, 8.157]]}}, "structure_relaxed_by_dft": {"cubic_cell_side_angstrom": 10.725, "positions_angstrom": {"Ga": [[0.584, 8.671, 5.084], [8.665, 0.542, 0.885], [2.74, 3.509, 5.587], [9.923, 2.6, 3.398]], "O": [[8.539, 6.856, 9.418], [3.641, 10.34, 4.697], [5.792, 4.549, 5.665], [1.719, 9.536, 9.482], [0.429, 0.272, 7.668], [3.902, 3.171, 4.148], [3.299, 4.393, 1.841], [7.282, 10.476, 10.531], [9.013, 9.269, 8.666], [8.462, 3.719, 2.861], [9.519, 0.877, 2.579], [9.453, 9.278, 0.899], [0.355, 7.361, 10.227], [4.316, 7.866, 9.287], [7.015, 6.767, 3.305], [6.103, 9.073, 7.874], [10.015, 8.18, 3.722], [1.058, 4.033, 10.222], [9.223, 6.328, 1.46], [3.977, 7.855, 6.642], [3.16, 7.207, 0.823], [2.116, 7.837, 4.629], [4.727, 1.42, 6.491], [4.507, 10.22, 0.111], [8.495, 3.679, 9.911], [0.403, 10.466, 4.534], [5.858, 3.871, 8.203], [5.037, 8.612, 2.66], [2.238, 1.685, 5.593], [8.098, 1.739, 7.772], [9.709, 2.232, 5.153], [4.125, 6.441, 4.03], [5.427, 1.605, 9.56], [2.189, 6.24, 8.329], [6.935, 1.984, 4.202], [6.552, 7.675, 0.526], [0.237, 2.987, 7.713], [7.547, 9.469, 2.824], [1.079, 6.099, 2.389], [4.259, 1.863, 1.746], [9.932, 0.941, 10.312], [2.343, 1.357, 9.283], [1.285, 9.145, 1.815], [7.994, 4.806, 6.956], [1.726, 5.008, 5.629], [7.263, 1.804, 1.505], [10.323, 5.649, 7.556], [2.973, 10.448, 7.282], [5.979, 6.476, 7.563], [0.689, 3.498, 2.991], [5.821, 3.814, 2.625], [6.107, 8.562, 4.924], [8.404, 10.302, 5.62], [0.661, 8.146, 6.854], [1.431, 1.082, 1.223], [9.584, 5.461, 4.874], [8.724, 7.374, 6.581], [3.071, 3.642, 7.429]], "Si": [[5.049, 7.784, 7.861], [6.533, 8.329, 3.338], [1.846, 0.023, 8.422], [4.194, 3.27, 2.527], [9.157, 5.838, 6.382], [7.13, 2.794, 2.797], [3.416, 0.581, 5.969], [6.338, 4.957, 7.148]], "Sn": [[1.395, 4.476, 8.252], [9.173, 10.034, 3.83], [4.719, 8.31, 0.589], [10.165, 7.613, 8.37], [0.01, 7.641, 1.605], [4.051, 8.371, 4.659], [8.036, 8.569, 10.343]], "Zn": [[5.501, 2.656, 5.285], [0.581, 10.142, 0.235], [8.666, 5.782, 3.184], [0.675, 2.174, 10.293], [0.38, 1.558, 6.233], [5.72, 0.913, 0.78], [0.66, 5.188, 4.072], [4.308, 2.51, 8.282], [3.034, 6.313, 2.5], [5.715, 10.529, 9.031], [1.363, 4.351, 1.355], [2.291, 7.528, 9.782], [3.115, 0.863, 0.372], [8.063, 1.492, 5.858], [5.735, 5.501, 3.999], [7.458, 8.835, 6.446], [8.776, 5.356, 10.619], [6.991, 2.698, 9.31], [2.228, 6.814, 6.466], [9.352, 0.423, 8.461], [1.307, 0.09, 2.849], [9.174, 3.427, 8.12]]}}, "run_times": ["melt and quench on the learned potential PET-MAD-S 1.6 (with VASP's single points, to correct its pressure), 6 runs (99 to 102 atoms): 1,830 to 6,448 s each on 16 vCPUs (AMD EPYC, Intel Xeon).", "r²SCAN+rVV10 relaxation in VASP, 6 runs (99 to 102 atoms): 680 to 5,219 s each on 16 vCPUs (AMD EPYC, Intel Xeon).", "r²SCAN response to a field in VASP, 4 runs (100 to 102 atoms): 1,350 to 3,319 s each on 16 vCPUs (AMD EPYC, Intel Xeon).", "r²SCAN+rVV10 force constants in VASP, 4 runs (100 to 102 atoms): 1,569 to 2,570 s each on 16 vCPUs (AMD EPYC, Intel Xeon).", "r²SCAN+rVV10 elastic constants in VASP, 6 runs (99 to 102 atoms): 2,260 to 4,633 s each on 16 vCPUs (AMD EPYC, Intel Xeon).", "HSE06 levels in VASP, 4 runs (100 to 102 atoms): 234 to 436 s each on 16 vCPUs (AMD EPYC, Intel Xeon).", "r²SCAN optical spectrum in VASP, 4 runs (100 to 102 atoms): 1,508 to 3,968 s each on 16 vCPUs (AMD EPYC, Intel Xeon)."]}